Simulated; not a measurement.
{"material": "GeSe on WSe₂", "family": "stacked monolayers of unlike semiconductors", "design": {"first": "WSe2", "second": "GeSe"}, "what": "The band offsets of one monolayer on another. The barrier for an electron is the second sheet's conduction edge less the first's, and for a hole the first's valence edge less the second's. Where a sheet's two faces are of different elements, the one named last faces the other sheet. A polar sheet's free structure may be given either way up. No sheet's stability was tested. Structures are Cartesian, in Å.", "method": "Each free sheet is relaxed in r²SCAN+rVV10 within its structure type, after a rough relaxation in PBEsol. Its band edges against the vacuum are HSE06's, with r²SCAN's shift by spin–orbit coupling. A slightly strained common cell, relaxed in r²SCAN+rVV10, adds the dipole that joining makes. It stands for a twisted or incommensurate stack, on which the spacing and binding depend. The sheets' mixing of states and screening of each other are left out, as are excitons, and an alloy is one ordered cell. All is in VASP, without spin polarisation.", "check_against_measurements": {"summary": "No barrier for electrons was scored against a measurement in this family. Five between dichalcogenides of Mo, W or Pt were missed by 0.07 eV on average (Baranowski 2017, Li 2021, Catanzaro 2023, Zhao 2024, Zhang 2025). The one that was found for another sheet, from MoS₂ into BN, is converted from two measurements for holes that disagree (Xing 2020, Huberich 2026), and the calculation is 1.3 eV under their mean. The barrier for holes failed its check, mostly through doubtful measurements that it missed by up to 2.8 eV, as from WSe₂ into SnS₂ (Zribi 2019). It was 0.4 to 0.5 eV too small into BN from three dichalcogenides (Ulstrup 2019, Sushko 2020, Magorrian 2022), and 0.4 too large from MoSe₂ into PbI₂ (Xiao 2020). From WS₂ into GaS it is 0.97 eV, against 0.58 for stoichiometric GaS and 0.92 for a sulphur-poor film (Lu 2021). The least change below is a guess from those misses. No binding energy was checked.", "properties": {"barrier for electrons": {"bar": "unchecked", "least_change_taken_as_resolved": "0.6 eV"}}, "failed": {"barrier for holes": "an error in a change of 1.12 eV, against a bar of 0.35 and 1.07 for predicting no change, mostly through three doubtful measurements among nine"}}, "caution": "Some of these results are doubtful; see the notes after them.", "first": {"name": "WSe2", "formula": "WSe2", "structure_type": "trigonal prisms, like MoS₂", "edges_against_the_facing_vacuum_eV": {"r2SCAN": {"valence": -5.308, "conduction": -3.622}, "HSE06": {"valence": -5.493, "conduction": -3.472}, "HSE06_with_spin_orbit_shift": {"valence": -5.248, "conduction": -3.527}}, "edges_in_this_cell's_zone": ["K", "K"], "gap_eV": 1.72, "least_direct_gap_eV": 1.72, "vacuum_rise_from_far_to_facing_side_eV": -0.0, "before_relaxing": {"symbols": ["Se", "W", "Se"], "cell": [[3.3667, 0.0, 0.0], [-1.68335, 2.915648, 0.0], [0.0, 0.0, 17.362545]], "positions": [[-0.0, 1.943765, 7.0], [0.0, 0.0, 8.681272], [-0.0, 1.943765, 10.362545]]}, "relaxed": {"symbols": ["Se", "W", "Se"], "cell": [[3.304491, 0.0, 0.0], [-1.652245, 2.861773, 0.0], [0.0, 0.0, 17.333978]], "positions": [[-0.0, 1.907849, 7.0], [-0.0, 0.0, 8.666989], [-0.0, 1.907849, 10.333978]]}}, "second": {"name": "GeSe", "formula": "GeSe", "structure_type": "puckered, like black phosphorus", "edges_against_the_facing_vacuum_eV": {"r2SCAN": {"valence": -4.908, "conduction": -3.314}, "HSE06": {"valence": -5.065, "conduction": -3.193}, "HSE06_with_spin_orbit_shift": {"valence": -5.048, "conduction": -3.229}}, "edges_in_this_cell's_zone": ["0.55 Å⁻¹ from Γ", "0.65 Å⁻¹ from Γ"], "gap_eV": 1.819, "least_direct_gap_eV": 2.076, "vacuum_rise_from_far_to_facing_side_eV": -0.0, "before_relaxing": {"symbols": ["Ge", "Se", "Ge", "Se"], "cell": [[3.96, 0.0, 0.0], [0.0, 4.368, 0.0], [0.0, 0.0, 16.544]], "positions": [[0.0, 0.17472, 9.544], [1.98, 2.00928, 9.544], [1.98, 2.35872, 7.0], [0.0, -0.17472, 7.0]]}, "relaxed": {"symbols": ["Ge", "Se", "Ge", "Se"], "cell": [[3.786147, 0.0, 0.0], [0.0, 4.580577, 0.0], [0.0, 0.0, 16.58345]], "positions": [[0.0, 0.279277, 9.58345], [1.893074, 2.011011, 9.462981], [1.893074, 2.569566, 7.0], [0.0, 4.3013, 7.120468]]}}, "alignment": "type II, with electrons in WSe₂ and holes in GeSe, 1.44 eV apart", "barriers_from_first_into_second_eV": {"electron": 0.38, "hole": -0.281}, "stack": {"principal_strains": [[0.02, -0.0039], [0.0039, -0.0189]], "spacing_A": 3.39, "rigid_binding_meV_per_A2": 19.87, "rise_of_second_sheet_by_the_dipole_eV": 0.082, "before_relaxing": {"symbols": ["Se", "W", "Se", "Se", "W", "Se", "Se", "W", "Se", "Se", "W", "Se", "Se", "W", "Se", "Se", "W", "Se", "Se", "W", "Se", "Se", "W", "Se", "Se", "W", "Se", "Se", "W", "Se", "Se", "W", "Se", "Se", "W", "Se", "Se", "W", "Se", "Se", "W", "Se", "Se", "W", "Se", "Se", "W", "Se", "Ge", "Se", "Ge", "Se", "Ge", "Se", "Ge", "Se", "Ge", "Se", "Ge", "Se", "Ge", "Se", "Ge", "Se", "Ge", "Se", "Ge", "Se", "Ge", "Se", "Ge", "Se", "Ge", "Se", "Ge", "Se", "Ge", "Se", "Ge", "Se", "Ge", "Se", "Ge", "Se"], "cell": [[11.402852, 0.0, 0.0], [1e-06, 13.482391, 0.0], [0.0, 0.0, 23.616428]], "positions": [[9.502378, 10.111793, 7.0], [8.55214, 11.797092, 8.666989], [9.502378, 10.111793, 10.333978], [3.800952, 10.111793, 7.0], [2.850714, 11.797092, 8.666989], [3.800952, 10.111793, 10.333978], [6.651665, 8.426494, 7.0], [5.701427, 10.111794, 8.666989], [6.651665, 8.426494, 10.333978], [9.502378, 6.741196, 7.0], [8.55214, 8.426495, 8.666989], [9.502378, 6.741196, 10.333978], [0.950239, 8.426494, 7.0], [1e-06, 10.111794, 8.666989], [0.950239, 8.426494, 10.333978], [3.800952, 6.741196, 7.0], [2.850714, 8.426495, 8.666989], [3.800952, 6.741196, 10.333978], [6.651665, 5.055897, 7.0], [5.701427, 6.741196, 8.666989], [6.651665, 5.055897, 10.333978], [9.502378, 3.370598, 7.0], [8.55214, 5.055897, 8.666989], [9.502378, 3.370598, 10.333978], [0.950238, 5.055897, 7.0], [0.0, 6.741196, 8.666989], [0.950238, 5.055897, 10.333978], [3.800951, 3.370598, 7.0], [2.850713, 5.055897, 8.666989], [3.800951, 3.370598, 10.333978], [6.651664, 1.685299, 7.0], [5.701426, 3.370598, 8.666989], [6.651664, 1.685299, 10.333978], [9.502377, -0.0, 7.0], [8.552139, 1.685299, 8.666989], [9.502377, -0.0, 10.333978], [0.950238, 1.685299, 7.0], [0.0, 3.370598, 8.666989], [0.950238, 1.685299, 10.333978], [3.800951, -0.0, 7.0], [2.850713, 1.685299, 8.666989], [3.800951, -0.0, 10.333978], [6.651665, 11.797092, 7.0], [5.701426, -0.0, 8.666989], [6.651665, 11.797092, 10.333978], [0.950239, 11.797092, 7.0], [0.0, 0.0, 8.666989], [0.950239, 11.797092, 10.333978], [0.31, 0.444006, 14.032978], [2.210476, 2.143058, 14.153447], [2.210476, 2.691072, 16.616428], [0.31, 4.390124, 16.49596], [0.31, 4.938137, 14.032978], [2.210476, 6.637189, 14.153447], [2.210476, 7.185203, 16.616428], [0.310001, 8.884255, 16.49596], [0.310001, 9.432267, 14.032978], [2.210477, 11.131319, 14.153447], [2.210477, 11.679333, 16.616428], [0.310001, 13.378385, 16.49596], [4.110951, 0.444006, 14.032978], [6.011427, 2.143058, 14.153447], [6.011427, 2.691072, 16.616428], [4.110951, 4.390124, 16.49596], [4.110951, 4.938137, 14.032978], [6.011427, 6.637189, 14.153447], [6.011427, 7.185203, 16.616428], [4.110951, 8.884255, 16.49596], [4.110951, 9.432267, 14.032978], [6.011427, 11.131319, 14.153447], [6.011427, 11.679333, 16.616428], [4.110952, 13.378385, 16.49596], [7.911902, 0.444006, 14.032978], [9.812378, 2.143058, 14.153447], [9.812378, 2.691072, 16.616428], [7.911902, 4.390124, 16.49596], [7.911902, 4.938137, 14.032978], [9.812378, 6.637189, 14.153447], [9.812378, 7.185203, 16.616428], [7.911902, 8.884255, 16.49596], [7.911902, 9.432267, 14.032978], [9.812378, 11.131319, 14.153447], [9.812378, 11.679333, 16.616428], [7.911902, 13.378385, 16.49596]]}, "relaxed": {"symbols": ["Se", "W", "Se", "Se", "W", "Se", "Se", "W", "Se", "Se", "W", "Se", "Se", "W", "Se", "Se", "W", "Se", "Se", "W", "Se", "Se", "W", "Se", "Se", "W", "Se", "Se", "W", "Se", "Se", "W", "Se", "Se", "W", "Se", "Se", "W", "Se", "Se", "W", "Se", "Se", "W", "Se", "Se", "W", "Se", "Ge", "Se", "Ge", "Se", "Ge", "Se", "Ge", "Se", "Ge", "Se", "Ge", "Se", "Ge", "Se", "Ge", "Se", "Ge", "Se", "Ge", "Se", "Ge", "Se", "Ge", "Se", "Ge", "Se", "Ge", "Se", "Ge", "Se", "Ge", "Se", "Ge", "Se", "Ge", "Se"], "cell": [[11.402852, 0.0, 0.0], [1e-06, 13.482391, 0.0], [0.0, 0.0, 23.313764]], "positions": [[9.50255, 10.111096, 7.00212], [8.563288, 11.797047, 8.662281], [9.500077, 10.102876, 10.315731], [3.800845, 10.111711, 7.004395], [2.851897, 11.796884, 8.658687], [3.799814, 10.118117, 10.31583], [6.646566, 8.428533, 7.001713], [5.711152, 10.114015, 8.661872], [6.65014, 8.429209, 10.324872], [9.500499, 6.740905, 7.000129], [8.554358, 8.426367, 8.656521], [9.49563, 6.740131, 10.308095], [0.953195, 8.4279, 7.003593], [0.008449, 10.109792, 8.661289], [0.951891, 8.424752, 10.321128], [3.801659, 6.740889, 7.007008], [2.861473, 8.425115, 8.664215], [3.806804, 6.741113, 10.327017], [6.645944, 5.053741, 7.00258], [5.709234, 6.742531, 8.663319], [6.649122, 5.052891, 10.319512], [9.501901, 3.370159, 7.0], [8.556292, 5.053372, 8.65536], [9.499574, 3.379944, 10.321364], [0.95321, 5.054876, 7.005177], [11.411355, 6.742558, 8.658003], [0.951531, 5.057505, 10.315546], [3.800578, 3.370136, 7.002461], [2.864361, 5.055109, 8.664534], [3.801045, 3.364512, 10.32451], [6.654382, 1.68556, 7.003954], [5.707076, 3.367785, 8.661777], [6.654843, 1.680883, 10.315006], [9.501138, 5.4e-05, 7.005345], [8.565061, 1.685948, 8.663169], [9.507216, -0.001055, 10.326188], [0.946676, 1.687508, 7.002516], [11.407198, 3.372208, 8.661145], [0.943088, 1.685279, 10.318174], [3.797334, 0.00066, 7.003831], [2.854904, 1.688159, 8.659746], [3.795287, 5e-06, 10.311636], [6.654405, 11.795331, 7.002724], [5.710241, -0.001608, 8.657978], [6.65672, 11.80035, 10.319244], [0.946152, 11.794116, 7.000662], [0.006617, -0.001958, 8.659708], [0.944208, 11.796658, 10.323226], [0.311957, 0.423246, 13.689601], [2.215492, 2.164241, 13.813143], [2.211139, 2.679402, 16.292299], [0.309038, 4.402415, 16.205564], [0.296697, 4.913881, 13.728462], [2.196927, 6.653278, 13.806868], [2.200537, 7.16234, 16.289144], [0.311164, 8.900209, 16.188472], [0.301863, 9.431527, 13.713419], [2.223534, 11.151914, 13.810765], [2.203788, 11.656342, 16.293207], [0.311541, 13.386683, 16.169895], [4.113067, 0.422537, 13.74128], [6.006972, 2.179963, 13.834879], [6.006081, 2.682603, 16.302494], [4.106357, 4.411002, 16.179251], [4.107246, 4.925114, 13.698049], [6.015376, 6.655208, 13.804432], [6.008739, 7.166447, 16.28643], [4.108018, 8.888675, 16.194139], [4.111796, 9.407243, 13.709937], [6.002563, 11.142751, 13.825201], [6.000547, 11.656768, 16.302591], [4.108587, 13.387173, 16.217606], [7.900341, 0.429683, 13.696989], [9.812027, 2.149481, 13.815722], [9.808873, 2.677933, 16.295675], [7.914165, 4.406383, 16.180079], [7.915792, 4.920931, 13.703896], [9.817279, 6.664487, 13.849705], [9.809117, 7.163377, 16.313764], [7.911479, 8.896821, 16.174671], [7.91995, 9.425977, 13.697965], [9.810971, 11.176538, 13.824021], [9.801683, 11.662778, 16.296087], [7.899808, 13.388242, 16.173805]]}}, "notes_on_the_results": {"warnings": ["One barrier is too near zero for this method to settle the type of alignment."]}, "run_times": ["r²SCAN+rVV10 relaxation of a free sheet in VASP, on 10×10 k-points (3 atoms): 314 s on 16 vCPUs (Intel Xeon).", "r²SCAN and HSE06 bands of a free sheet in VASP, on 18×18 k-points (3 atoms): 209 s on 16 vCPUs (Intel Xeon).", "r²SCAN bands of a free sheet with spin–orbit coupling in VASP, on 36×36 k-points (3 atoms): 575 s on 16 vCPUs (AMD EPYC).", "r²SCAN+rVV10 relaxation of a free sheet in VASP, on 8×8 k-points (4 atoms): 1,366 s on 16 vCPUs (AMD EPYC).", "r²SCAN and HSE06 bands of a free sheet in VASP, on 12×10 k-points (4 atoms): 320 s on 16 vCPUs (AMD EPYC).", "r²SCAN bands of a free sheet with spin–orbit coupling in VASP, on 36×30 k-points (4 atoms): 1,749 s on 16 vCPUs (AMD EPYC).", "r²SCAN+rVV10 search for the stack's spacing in VASP, on 2×2 k-points (84 atoms): 3,185 s on 60 vCPUs (AMD EPYC).", "r²SCAN+rVV10 relaxation of the stack in VASP, on 2×2 k-points (84 atoms): 3,087 s on 60 vCPUs (AMD EPYC).", "r²SCAN+rVV10 energy and dipole of the stack in VASP, on 2×2 k-points (84 atoms): 1,721 s on 60 vCPUs (AMD EPYC).", "r²SCAN+rVV10 energy and dipole of the stack's lower sheet in VASP, on 2×2 k-points (48 atoms): 376 s on 60 vCPUs (Intel Xeon).", "r²SCAN+rVV10 energy and dipole of the stack's upper sheet in VASP, on 2×2 k-points (36 atoms): 366 s on 60 vCPUs (AMD EPYC)."]}